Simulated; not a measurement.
{"formula": "Rb2CaEuBi2", "space_group": "P-4m2", "property": "band gap", "method": {"name": "HSE06, without phonons or spin–orbit coupling", "program": "our DFT code", "known_error": "In our tests on three rock-salt chalcogenides of divalent europium, HSE06's gap was 1 to 1.5 eV narrower than the measured one, and we have no test on its other compounds."}, "notes": ["Whether the gap is direct is judged in the zone of the magnetic cell, which is twice as large as the crystal's primitive cell and folds its bands.", "With divalent europium this gap depends on the code: VASP's is usually about 0.3 eV narrower than our DFT code's.", "Spin–orbit coupling, which is left out, may narrow or close this gap.", "In our tests on 266 insulators with bismuth, it took 0.45 eV off the gap in the median, and up to 1.7.", "HSE06 with spin–orbit coupling isn't set up here for magnets.", "The remaining notes are on the crystal's structure and ground state.", "r²SCAN can make the volume of a compound of divalent Eu 5% too small.", "r²SCAN puts europium's filled 4f states too high, so the real gap may be much wider than r²SCAN's.", "The ground state's two gaps alone don't show whether spin–orbit coupling has inverted the bands.", "r²SCAN+rVV10 can choose the wrong magnetic order, or give one to a crystal that really has none."], "values": {"band_gap_eV": 1.34, "gap_type": "indirect", "least_direct_gap_eV": 1.41, "band_gap_with_spin_orbit_eV": null}, "structure": {"cell": {"a": 5.496, "c": 8.646}, "sites": [["Rb", "2g", 0, 0.5, 0.3653], ["Ca", "1a", 0, 0, 0], ["Eu", "1b", 0.5, 0.5, 0], ["Bi", "2g", 0, 0.5, 0.796]], "relaxed_in": "r²SCAN+rVV10", "starting_structure": "a calculated one from the Open Quantum Materials Database"}, "ground_state": {"method": "r²SCAN+rVV10", "program": "our DFT code", "energy_above_hull_meV_per_atom": 9, "band_gap_eV": 0.27, "band_gap_with_spin_orbit_eV": 0.07, "magnetic_order": "antiferromagnetic"}, "run_times": {"this_property": ["Our DFT code, HSE06 single point with band energies (12 atoms, 16 k-points, bands at 2 k-points, spin-polarised): 37 s on 16 vCPUs (AMD EPYC)."]}}